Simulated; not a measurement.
{"formula": "Rb2Zn3PuF12", "space_group": "R-3m", "property": "band gap", "method": {"name": "HSE06, without phonons or spin–orbit coupling", "program": "dft", "known_error": "We have no test on such magnets, and in our tests on four magnetic dioxides of actinides HSE06 missed the measured gap by 0.3 eV on average."}, "notes": ["Spin–orbit coupling, which is left out, splits a partly filled f shell, and may change this gap markedly.", "Coordinates of k are in the reciprocal axes of the conventional cell.", "The remaining notes are on the crystal's structure and ground state.", "A partly filled 5f shell has several states in r²SCAN, and a calculation can end in one that is up to 0.1 eV per atom above the lowest, with another gap and another ranking of the magnetic orders.", "r²SCAN puts the filled 5f levels of plutonium too high and the empty ones too low, so the real gap may be much wider than r²SCAN's, as it was by 1.5 to 2 eV in our tests of three dioxides.", "r²SCAN can choose the wrong magnetic order, or give one to a crystal that really has none."], "caution": "The crystal's structure or ground state is in some doubt; see the notes after the results.", "structure": {"cell": {"a": 7.521, "c": 16.328}, "sites": [["Rb", "6c", 0, 0, 0.3936], ["Zn", "9d", 0.5, 0, 0.5], ["Pu", "3a", 0, 0, 0], ["F", "18h", 0.1229, 0.8771, 0.1429], ["F", "18h", 0.1667, 0.8333, 0.9588]], "relaxed_in": "r²SCAN", "starting_structure": "a calculated one from the Alexandria database"}, "values": {"band_gap_eV": 3.36, "gap_type": "direct", "valence_top_at": "Γ", "conduction_bottom_at": "Γ", "least_direct_gap_eV": 3.36, "band_gap_with_spin_orbit_eV": null}, "ground_state": {"method": "r²SCAN", "program": "dft", "energy_above_hull_meV_per_atom": 60, "band_gap_eV": 1.48, "band_gap_with_spin_orbit_eV": 1.54, "magnetic_order": "ferromagnetic", "kind_of_order_is_decided_in_this_method": false}, "notes_on_the_results": {"notes": ["Both edges belong to the majority spin.", "The conduction bands are as low at the zone-boundary point k = (0, 0.5, 1), to within 0.01 eV.", "HSE06 with spin–orbit coupling isn't set up here for magnets. The change that the coupling makes in r²SCAN would leave a gap of 3.42 eV, but what it does to this partly filled shell there needn't hold in HSE06.", "The remaining notes are on the crystal's structure and ground state.", "The crystal's relaxation moved far from the starting structure.", "The ground state's moments on plutonium are the spins alone, without the orbital moments that spin–orbit coupling brings. The real moments on plutonium, and their order, may be quite different, or they may vanish.", "The magnetic order is undecided, since the lowest states are too close to rank with confidence."]}, "run_times": {"this_property": ["HSE06 single point with band energies, 2 runs (18 atoms, 3×3×3 k-mesh, bands at 3 k-points, spin-polarised): 71 s to 2.3 min each on 16 vCPUs.", "PBEsol+U single point, 2 runs (18 atoms, 16 k-points, spin-polarised): 16 to 30 s each on 4 vCPUs (Intel Xeon).", "PBEsol+U search for the lowest filling of the orbitals (18 atoms, 16 k-points, spin-polarised, light settings): 72 s on 4 vCPUs (Intel Xeon).", "Together these used 64 vCPU-minutes."]}}